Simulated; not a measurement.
{"series": "HCl splitting across the bonds of amorphous Zn₂SiO₄", "what_changes": "the bond", "about": "These values are gathered from the members' own records, and the series may have further members that aren't given here. A pair of members is compared in the methods that have both. The methods disagree on it if two put it in opposite orders, each by more than any stated margin, and it's otherwise too close to tell if one is within that margin. Signs are counted likewise. A percentage is null where the mean size is within the margin. Agreement between methods doesn't show that they're right.", "quantities": [{"quantity": "the lowest energy of reaction, in eV", "methods_and_checks": ["Plane-wave PAW DFT in VASP 6.6.1, at Γ, in periodic amorphous cells with no surface, which a learned potential quenched or annealed and DFT relaxed. The learned potential PET-MAD searched the bonds, and r²SCAN+rVV10 repeated a few. The other methods are single points at its structures. A molecule H–Y splits across a bond M–X, to give M–Y and X–H. It reacts, with no second one to help it, and energies have no zero-point term. A top is a path's highest saddle, and its barrier counts from the lowest minimum found before it, inside the film. A lowest value is among the few bonds that DFT repeated, and a typical one is a mean over about three near the potential's median. Energies over the free gas include the strain of making room in a cell of fixed volume, which a surface would spare, and which can outweigh the bonds' own energies in a dense film or for a large molecule. At a metal, Y usually ends among several cations, of which M is only one and needn't be the nearest, so a film's different bonds can give much the same products. In a silicate X may have no second Si, so that the reaction there cuts no bridge between two Si. These reactions missed our thin check against measurements: the lowest energies of reaction were about 1.1 eV (530%) too low, the measured ones lay between our lowest and typical ones, and one of three orders was wrong. In small molecules all four functionals put such tops about 0.2 eV (15%) under CCSD(T)'s, so their agreement doesn't bound the error. A typical value is also unsure by about 0.2 eV (11 to 27%), from the choice of bonds. In films with a metal, a harder search moved values by up to 0.4 eV (about half their size), and a large molecule's typical ones by far more."], "members": [{"member": "Si–O", "r²SCAN+rVV10": -0.48, "r²SCAN": -0.09, "rev-vdW-DF2": -0.28, "PBE0-D3(BJ)": -0.37}, {"member": "Zn–O", "note": "M and X stay bonded.", "r²SCAN+rVV10": -2.2, "r²SCAN": -1.83, "rev-vdW-DF2": -1.88, "PBE0-D3(BJ)": -2.17}], "agreement": {"margin": 0.1, "all methods": {"on_each_member's_sign": {"agree": 1, "disagree": 0, "too_close_to_tell": 1}, "on_each_pair's_order": {"agree": 1, "disagree": 0}}, "r²SCAN against r²SCAN+rVV10": {"on_each_member's_sign": {"agree": 1, "disagree": 0, "too_close_to_tell": 1}, "on_each_pair's_order": {"agree": 1, "disagree": 0}, "mean_difference": 0.38, "mean_absolute_difference_as_percent_of_the_mean_size": 28.4, "mean_absolute_difference_in_changes_between_members_as_percent_of_their_mean_size": 1.2}, "rev-vdW-DF2 against r²SCAN+rVV10": {"on_each_member's_sign": {"agree": 2, "disagree": 0}, "on_each_pair's_order": {"agree": 1, "disagree": 0}, "mean_difference": 0.26, "mean_absolute_difference_as_percent_of_the_mean_size": 19.4, "mean_absolute_difference_in_changes_between_members_as_percent_of_their_mean_size": 7.0}, "PBE0-D3(BJ) against r²SCAN+rVV10": {"on_each_member's_sign": {"agree": 2, "disagree": 0}, "on_each_pair's_order": {"agree": 1, "disagree": 0}, "mean_difference": 0.07, "mean_absolute_difference_as_percent_of_the_mean_size": 5.2, "mean_absolute_difference_in_changes_between_members_as_percent_of_their_mean_size": 4.7}}}, {"quantity": "a typical energy of reaction, in eV", "methods_and_checks": ["Plane-wave PAW DFT in VASP 6.6.1, at Γ, in periodic amorphous cells with no surface, which a learned potential quenched or annealed and DFT relaxed. The learned potential PET-MAD searched the bonds, and r²SCAN+rVV10 repeated a few. The other methods are single points at its structures. A molecule H–Y splits across a bond M–X, to give M–Y and X–H. It reacts, with no second one to help it, and energies have no zero-point term. A top is a path's highest saddle, and its barrier counts from the lowest minimum found before it, inside the film. A lowest value is among the few bonds that DFT repeated, and a typical one is a mean over about three near the potential's median. Energies over the free gas include the strain of making room in a cell of fixed volume, which a surface would spare, and which can outweigh the bonds' own energies in a dense film or for a large molecule. At a metal, Y usually ends among several cations, of which M is only one and needn't be the nearest, so a film's different bonds can give much the same products. In a silicate X may have no second Si, so that the reaction there cuts no bridge between two Si. These reactions missed our thin check against measurements: the lowest energies of reaction were about 1.1 eV (530%) too low, the measured ones lay between our lowest and typical ones, and one of three orders was wrong. In small molecules all four functionals put such tops about 0.2 eV (15%) under CCSD(T)'s, so their agreement doesn't bound the error. A typical value is also unsure by about 0.2 eV (11 to 27%), from the choice of bonds. In films with a metal, a harder search moved values by up to 0.4 eV (about half their size), and a large molecule's typical ones by far more."], "members": [{"member": "Si–O", "note": "It's over 3 bonds. The potential found a path of this reaction's own at only 3 of 24 random bonds. M and X stay bonded at 2 of them. A doubt at one of them: With the gas taken from the path's start, the film relaxes to a form 0.56 eV over its first, so energies over the bare film may be too high by as much.", "r²SCAN+rVV10": 1.54, "r²SCAN": 1.93, "rev-vdW-DF2": 1.75, "PBE0-D3(BJ)": 1.56}, {"member": "Zn–O", "note": "It's over 3 bonds. The potential found a path of this reaction's own at only 13 of 24 random bonds. M and X stay bonded at 1 of them. A doubt at one of them: With the gas taken from the path's start, the film relaxes to a form 0.42 eV over its first, so energies over the bare film may be too high by as much. A doubt at one of them: With the gas taken from the path's start, the film relaxes to a form 0.10 eV over its first, so energies over the bare film may be too high by as much.", "r²SCAN+rVV10": 0.31, "r²SCAN": 0.7, "rev-vdW-DF2": 0.6, "PBE0-D3(BJ)": 0.33}], "agreement": {"margin": 0.1, "all methods": {"on_each_member's_sign": {"agree": 2, "disagree": 0}, "on_each_pair's_order": {"agree": 1, "disagree": 0}}, "r²SCAN against r²SCAN+rVV10": {"on_each_member's_sign": {"agree": 2, "disagree": 0}, "on_each_pair's_order": {"agree": 1, "disagree": 0}, "mean_difference": 0.39, "mean_absolute_difference_as_percent_of_the_mean_size": 42.2, "mean_absolute_difference_in_changes_between_members_as_percent_of_their_mean_size": 0.0}, "rev-vdW-DF2 against r²SCAN+rVV10": {"on_each_member's_sign": {"agree": 2, "disagree": 0}, "on_each_pair's_order": {"agree": 1, "disagree": 0}, "mean_difference": 0.25, "mean_absolute_difference_as_percent_of_the_mean_size": 27.0, "mean_absolute_difference_in_changes_between_members_as_percent_of_their_mean_size": 6.5}, "PBE0-D3(BJ) against r²SCAN+rVV10": {"on_each_member's_sign": {"agree": 2, "disagree": 0}, "on_each_pair's_order": {"agree": 1, "disagree": 0}, "mean_difference": 0.02, "mean_absolute_difference_as_percent_of_the_mean_size": 2.2, "mean_absolute_difference_in_changes_between_members_as_percent_of_their_mean_size": 0.0}}}]}